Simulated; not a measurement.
{"formula": "ZnGaAsS", "space_group": "R3m", "property": "surface energy and band edges", "of": {"face": "(0 1 -1 5)", "terminations": ["S, with Zn at 0.32 Å beneath it as cut", "Ga, with As at 0.31 Å beneath it as cut"]}, "method": {"name": "r²SCAN on a slab", "program": "dft"}, "notes": ["The cut breaks 3.0 Ga–As (2.41 Å), 3.0 Zn–As (2.43 Å) and 3.0 Zn–S (2.40 Å) bonds per nm², for the two new faces together.", "The slab's two sides differ, so its energy and stress are their means, and any pair of numbers is in the order of the terminations.", "The slab is bare and stoichiometric. A learned potential (PET-OMat) chose its cut.", "The remaining notes are on the crystal's structure and ground state.", "The gap in r²SCAN is typically 20 to 30% too narrow, by our tests."], "caution": "Some of these results are doubtful; see the notes after them.", "values": {"mean_surface_energy_J_per_m2": null, "ionisation_energy_eV": null, "electron_affinity_eV": null}, "structure": {"cell": {"a": 3.922, "c": 19.163}, "sites": [["Zn", "3a", 0, 0, 0], ["Ga", "3a", 0, 0, 0.4974], ["As", "3a", 0, 0, 0.8732], ["S", "3a", 0, 0, 0.3748]], "relaxed_in": "r²SCAN", "starting_structure": "a calculated one, made by putting other elements into a structure from the Materials Project or the Crystallography Open Database and relaxing it with the learned potential PET-OMat", "slab": {"atoms": 32, "thickness_A": 20.3, "surface_cell": {"a": 3.92, "b": 8.76, "gamma": 77.1}}}, "ground_state": {"method": "r²SCAN", "program": "dft", "energy_above_hull_meV_per_atom": 40, "magnetic_order": "none"}, "notes_on_the_results": {"notes": ["As cut, the slab has an electric field inside, from a polar cut or from charge that passes between its sides, and it wasn't relaxed. Another termination of this face needn't have one. Such a field tilts a slab's levels, and makes its energy depend on its thickness. So its figures are unreliable, and none is given as a value."], "on_the_method": {"known_error": "None applies, since it gives no value."}}, "run_times": {"this_property": ["The learned potential PET-OMat, first guess at the structure, which DFT may not use (4 atoms): 10 s on 4 vCPUs (Intel Xeon).", "The learned potential PET-OMat, screening and relaxations of candidate slabs, 5 runs (at most 128 atoms): from 26 s (1 face) to 2.0 min (12 faces) on 16 vCPUs (AMD EPYC), summing to 4.9 min.", "r²SCAN relaxation in a fixed cell (28 atoms, 9 k-points, cell with vacuum, 4 steps): 1.9 min on 4 vCPUs (Intel Xeon Platinum 8259CL).", "r²SCAN relaxation in a fixed cell (40 atoms, 9 k-points, cell with vacuum, 5 steps): 34 s on 16 vCPUs (AMD EPYC).", "r²SCAN single point, 10 runs: from 5 s (4 atoms, 117 k-points) to 94 s (28 atoms, 18 k-points, cell with vacuum) on 4 vCPUs, summing to 5.8 min.", "r²SCAN single point, 10 runs: from 15 s (40 atoms, 9 k-points, cell with vacuum) to 2.1 min (56 atoms, 56 k-points, cell with vacuum) on 16 vCPUs (AMD EPYC), summing to 9.6 min.", "r²SCAN single point with band energies (40 atoms, 9 k-points, bands at 20 k-points, cell with vacuum): 38 s on 16 vCPUs (AMD EPYC).", "r²SCAN single point with band energies, 2 runs (4 atoms, bands at 1 k-point): 5 s (108 k-points) and 6 s (196 k-points) on 4 vCPUs (AMD EPYC).", "HSE06 single point with band energies (4 atoms, 196 k-points, bands at 1 k-point): 9 s on 16 vCPUs (AMD EPYC).", "HSE06 single point (28 atoms, 4 k-points, cell with vacuum): 28 s on 16 vCPUs (AMD EPYC).", "Together these used 4.9 vCPU-hours.", "These runs were for 6 cuts of its faces together."]}}